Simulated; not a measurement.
{"formula": "Ti3Pd2Sn3", "space_group": "P-62m", "property": "orbital make-up of the electronic states", "method": {"name": "r²SCAN, with Löwdin's projections of the states", "program": "our DFT code", "known_error": "In our tests on 61 crystals, our DFT code and VASP agreed within 0.05 eV on a centre and 1 point on a share nine times in ten, but another choice of orbitals often changes a share by 10 to 60% of itself, and typically moves a centre by 0.1 eV, or by 0.3 for an early metal's d and 0.7 for a metal's p."}, "notes": ["Our DFT code projects the states on free atoms' orbitals, made orthogonal by Löwdin's method, and our own script averages over energy, so counts and shares are approximate.", "A shell's centre is the mean energy of the middle 80% of its filled states, over all its element's atoms, and its marks are the means around their 10% and 90% points. Its count includes its share of the bonds, so a formally empty shell has one too.", "Energies are from the Fermi level, and states are counted down to −12 eV, or −17 for Ti 3d, Sn 5s and Sn 5p. A shell may have gaps between its marks, so its centre is a mean and needn't be a level. Weight in a distant band can pull a mark far out, and the centre too.", "Densities of states are of both spins, and are converged to about 5%, except beside narrow peaks and in dips. Those at the Fermi level are averaged over about 0.1 eV, so beside a steep edge they take in its tail.", "The rest of the states lies in shells that aren't named, such as most elements' outer s, or in no orbital, as between the atoms. Most metals' empty p shells aren't projected on, so their neighbours' counts and shares take in part of that weight.", "These states are calculated without spin–orbit coupling, which would split Sn 5p."], "caution": "The crystal's structure or ground state is in some doubt; see the notes after the results.", "values": {"filled_shells": {"Ti 3d": {"electrons_per_atom": 2.9, "centre_eV": -1.81, "lower_mark_eV": -4.9, "upper_mark_eV": -0.2}, "Pd 4d": {"electrons_per_atom": 9.3, "centre_eV": -3.81, "lower_mark_eV": -4.9, "upper_mark_eV": -2.3}, "Sn 5s": {"electrons_per_atom": 1.4, "centre_eV": -7.92, "lower_mark_eV": -10.2, "upper_mark_eV": -2.9}, "Sn 5p": {"electrons_per_atom": 2.9, "centre_eV": -3.43, "lower_mark_eV": -7.0, "upper_mark_eV": -1.1}}, "states_at_the_fermi_level_per_eV_per_atom": 0.51, "mean_states_per_eV_per_atom_in_ranges_from_the_fermi_level": {"−1.5 to 0 eV": 0.62, "−0.3 to 0 eV": 0.64, "0 to 0.3 eV": 0.69, "0 to 1.5 eV": 1.09}, "shares_at_the_fermi_level_percent": {"Ti 3d": 71, "Pd 4d": 11, "Sn 5p": 10, "Sn 5s": 1, "the rest": 7}, "states_at_the_fermi_level_per_eV_per_atom_of_its_element": {"Ti 3d": 0.97, "Pd 4d": 0.23, "Sn 5s": 0.016, "Sn 5p": 0.13}}, "structure": {"cell": {"a": 7.498, "c": 3.014}, "sites": [["Ti", "3f", 0.3737, 0, 0], ["Pd", "2d", "1/3", "2/3", 0.5], ["Sn", "3g", 0.7373, 0, 0.5]], "relaxed_in": "r²SCAN", "starting_structure": "a calculated one from the Alexandria database"}, "ground_state": {"method": "r²SCAN", "program": "our DFT code", "energy_above_hull_meV_per_atom": 110, "magnetic_order": "antiferromagnetic"}, "notes_on_the_results": {"notes": ["Within 1.5 eV of the Fermi level the density of states, per eV and atom and averaged over about 0.1 eV, is highest (1.61) at +1.15 eV. Within 1.5 eV of the Fermi level it is lowest (0.51) at the Fermi level.", "The remaining notes are on the crystal's structure and ground state.", "DFT often gives a metal weak moments that the real one lacks, so this one's may not be real."]}, "run_times": {"this_property": ["Our DFT code, r²SCAN single point with density of states (16 atoms, 180 k-points, 990-point k-mesh for the density of states, spin-polarised): 2.8 min on 16 vCPUs (Intel Xeon)."]}}